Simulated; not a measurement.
{"formula": "GaP", "space_group": "F-43m", "property": "a dopant's or impurity's charge states, levels and formation energy", "of": {"defect": "interstitial Pt"}, "series": ["Guests between the atoms in GaP (F-43m)", "Pt between the atoms in different crystals"], "results": {"r²SCAN": {"method": {"name": "r²SCAN supercell at one k-point, searched from several starting structures in PBEsol, corrected for its size, and set against HSE06's band edges, with the energies of the states that are stable or nearly so from a larger supercell of 128 atoms", "program": "VASP 6.6.1 for the supercells and the alignment of the band edges, and our DFT code for the host's permittivities, gap in HSE06 and competing phases, with our own scripts for the search, the relaxations and the size correction", "known_error": "As it's run here, against 10 measured levels of interstitials (all in Si or Ge), this method was 0.08 eV off on average, or 7% of the gap (18% at worst), where guessing mid-gap is 27% off. Any that it didn't find in the gap (2) count as at its edge. That passed our mark. As it's run here, against 33 measured levels of 4d and 5d metals on a site (21 in Si or Ge), this method was 0.18 eV off on average, or 14% of the gap (35% at worst), and mostly too high, where guessing mid-gap is 26% off. Any that it didn't find in the gap (5) count as at its edge. That passed our mark. The tests of the method as it's run here weren't blind: the calculation, and our rules for which values count, were refined after results on those cases had been seen, though nothing was fitted to them. Formation energies were checked only for 8 interstitial 3d metals in Si, and were 0.43 eV (16%) from measured ones on average, and mostly too low.", "formation_energies": "They are VASP's, all lowered by 0.03 eV, which is our DFT code's difference from it on single points at a charge of 0, each with its own elements. That is because VASP's PAW files here are lighter."}, "values": {"host_band_gap_in_HSE06_eV": 2.26, "stable_charges": [2, 1, 0], "further_charges_may_be_stable": true, "transition_levels": [{"charges": "+2/+1", "above_valence_band_eV": 0.14, "below_conduction_band_eV": 2.12}, {"charges": "+1/0", "above_valence_band_eV": 0.45, "below_conduction_band_eV": 1.81}], "formation_energy_with_fermi_level_at_valence_band_top_eV": {"+2": 2.51, "+1": 2.65, "0": 3.1}, "formation_energy_with_fermi_level_in_mid_gap_eV": 3.1, "growth_for_these_energies": {"favours_the_defect": "most", "chemical_potentials_from_elements_at_0_K_eV": {"Pt": -1.09}, "in_equilibrium_with": ["solid PtGa₂ from the Materials Project", "solid PtP₂ from the Materials Project"]}, "unpaired_electrons": {"+2": 0, "+1": 1, "0": 0}}, "bader_charges": {"method": "Bader's partition of r²SCAN's density in our DFT code, on VASP's structures and spins, in units of e. They are usually much smaller than formal charges.", "by_the_cell's_charge": {"+2": {"guest": -0.47, "nearest_neighbours": [{"element": "Ga", "count": 3, "mean_charge": 0.9, "in_the_perfect_crystal": 0.92}, {"element": "P", "count": 3, "mean_charge": -0.66, "in_the_perfect_crystal": -0.92}]}, "+1": {"guest": -0.51, "nearest_neighbours": [{"element": "Ga", "count": 3, "mean_charge": 0.92, "in_the_perfect_crystal": 0.92}, {"element": "P", "count": 3, "mean_charge": -0.73, "in_the_perfect_crystal": -0.92}]}, "0": {"guest": -0.58, "nearest_neighbours": [{"element": "Ga", "count": 3, "mean_charge": 0.92, "in_the_perfect_crystal": 0.92}, {"element": "P", "count": 3, "mean_charge": -0.81, "in_the_perfect_crystal": -0.92}]}}}, "second_code": {"method": "Our DFT code repeated the stable states in r²SCAN as single points on VASP's structures and spins, with its own PAW files and its own energies of the elements. It then searched each for a lower electronic state, with the spin free and the atoms held. The structures, the band edges, any change in a larger supercell and any hydrogen-like estimate are taken from the first calculation, so those aren't checked.", "levels_above_valence_band": {"(+2/+1)": {"VASP_eV": 0.14, "dft_eV": 0.15, "difference_as_percent_of_the_gap": 0.6}, "(+1/0)": {"VASP_eV": 0.45, "dft_eV": 0.45, "difference_as_percent_of_the_gap": -0.1}}, "formation_energy_from_the_elements_in_mid_gap": {"VASP_eV": 2.04, "dft_eV": 2.01, "difference_as_percent": -1.2}, "search_by_charge": {"+2": "It found no state more than 0.05 eV lower.", "+1": "It found no state more than 0.05 eV lower.", "0": "It found no state more than 0.05 eV lower."}}, "g0w0": {"method": "Our DFT code ran G₀W₀ from r²SCAN, without spin–orbit coupling, on the host's own cell, with a k-mesh of 4×4×4, and on the defect's closed shells, with the supercell's 54 sites and one k-point. A closed shell's quasiparticle gives the level with the atoms held, and our own code corrects that for the cell's size, taking its charge as a point. VASP's energy of the relaxation that follows is added where an electron leaves, and subtracted where one arrives. A level that takes several electrons at once is the mean of its steps. These levels weren't converged in the cell's size or checked against measurements, and a d or f level can depend strongly on the functional from which G₀W₀ starts.", "host's_gap_eV": 2.4, "levels": {"(+2/+1)": {"r²SCAN's_level_as_percent_of_HSE06's_gap": 6, "G₀W₀'s_level_above_its_valence_band_eV": 0.13, "as_percent_of_its_gap": 6, "steps": [{"from_charge": 2, "to_charge": 1, "G₀W₀'s_level_with_the_atoms_held_eV": 0.32, "r²SCAN's_relaxation_energy_eV": 0.08, "further_fall_to_the_orientation_as_found_eV": 0.06, "note": "That relaxation is to the final state as relaxed again from its copy nearest the initial structure. The further fall is probably an artefact of this supercell and its k-point. It enters the level as a relaxation does, since the larger supercell's change counts from the orientation as found.", "change_in_a_larger_supercell_eV": -0.04}]}, "(+1/0)": {"r²SCAN's_level_as_percent_of_HSE06's_gap": 20, "G₀W₀'s_level_above_its_valence_band_eV": 0.41, "as_percent_of_its_gap": 17, "steps": [{"from_charge": 0, "to_charge": 1, "G₀W₀'s_level_with_the_atoms_held_eV": 0.18, "r²SCAN's_relaxation_energy_eV": 0.24, "change_in_a_larger_supercell_eV": -0.01}]}}}}, "HSE06": {"method": {"name": "HSE06 supercell at one k-point, with the atoms relaxed from where r²SCAN left them after a search in PBEsol, and corrected for its size, with r²SCAN's changes of energy in a larger supercell of 128 atoms", "program": "Our DFT code, after the semilocal runs in VASP 6.6.1, with our own scripts for the search, the relaxations and the size correction", "known_error": "As it's run here, against 9 measured levels of interstitials (all in Si or Ge), this method was 0.13 eV off on average, or 12% of the gap (28% at worst), where guessing mid-gap is 26% off. Any that it didn't find in the gap (2) count as at its edge. That missed our pass mark, since it lacked over a fifth of the levels. It gave no value for 1 more. As it's run here, against 33 measured levels of 4d and 5d metals on a site (21 in Si or Ge), this method was 0.12 eV off on average, or 10% of the gap (32% at worst), and mostly too high, where guessing mid-gap is 26% off. Any that it didn't find in the gap (6) count as at its edge. That passed our mark. The tests of the method as it's run here weren't blind: the calculation, and our rules for which values count, were refined after results on those cases had been seen, though nothing was fitted to them."}, "values": {"host_band_gap_eV": 2.26, "stable_charges": [2, 1, 0], "further_charges_may_be_stable": true, "transition_levels": [{"charges": "+2/+1", "above_valence_band_eV": 0.04, "below_conduction_band_eV": 2.22}, {"charges": "+1/0", "above_valence_band_eV": 0.38, "below_conduction_band_eV": 1.88}], "capture_of_a_carrier": {"charge_before": 1, "captures": "electron", "zero_phonon_line_eV": 1.88, "relaxation_energy_eV": 0.26, "mean_phonon_energy_meV": 26, "huang_rhys_factor": 9.9, "classical_barrier_to_nonradiative_capture_eV": 2.57, "emission_peak_if_radiative_eV": 1.63, "emission_width_at_300_K_eV": 0.28}}}, "DD-RSH-CAM": {"method": {"name": "DD-RSH-CAM supercell at one k-point, with the atoms relaxed from where r²SCAN left them after a search in PBEsol, and corrected for its size, with r²SCAN's changes of energy in a larger supercell of 128 atoms", "program": "Our DFT code, after the semilocal runs in VASP 6.6.1, with our own scripts for the search, the relaxations and the size correction", "known_error": "As it's run here, against 9 measured levels of interstitials (all in Si or Ge), this method was 0.23 eV off on average, or 20% of the gap (54% at worst), and mostly too high, where guessing mid-gap is 26% off. Any that it didn't find in the gap (2) count as at its edge. That missed our pass mark, since it lacked over a fifth of the levels. It gave no value for 1 more. As it's run here, against 31 measured levels of 4d and 5d metals on a site (21 in Si or Ge), this method was 0.17 eV off on average, or 13% of the gap (32% at worst), and mostly too high, where guessing mid-gap is 25% off. Any that it didn't find in the gap (6) count as at its edge. That passed our mark. It gave no value for 2 more. The tests of the method as it's run here weren't blind: the calculation, and our rules for which values count, were refined after results on those cases had been seen, though nothing was fitted to them."}, "values": {"host_band_gap_eV": 2.31, "stable_charges": [2, 1, 0], "further_charges_may_be_stable": true, "transition_levels": [{"charges": "+2/+1", "above_valence_band_eV": 0.09, "below_conduction_band_eV": 2.23}, {"charges": "+1/0", "above_valence_band_eV": 0.41, "below_conduction_band_eV": 1.9}], "capture_of_a_carrier": {"charge_before": 1, "captures": "electron", "zero_phonon_line_eV": 1.9, "relaxation_energy_eV": 0.25, "mean_phonon_energy_meV": 26, "huang_rhys_factor": 9.6, "classical_barrier_to_nonradiative_capture_eV": 2.69, "emission_peak_if_radiative_eV": 1.65, "emission_width_at_300_K_eV": 0.28}}}}, "formation_energy_from_the_elements_in_mid_gap": {"about": "The guest comes from its element at 0 K, and any atom that it replaces returns to its own, so no compound limits their chemical potentials. The Fermi level is in the middle of HSE06's gap, and each method has its own lowest charge there. The elements have r²SCAN's structures and magnetic orders in each method, but for weak moments and moves worth under 0.05 eV, and any change that r²SCAN found in a larger supercell is added in each. Unless it's noted otherwise, the r²SCAN and rev-vdW-DF2 values are VASP's, shifted by our DFT code's difference from it on single points in r²SCAN. The HSE06 value comes from the same code and supercells as its levels, with no dispersion forces. The rev-vdW-DF2 value comes from single points in VASP on r²SCAN's structures and spins, at each charge within 0.5 eV of the lowest in r²SCAN. HSE06's and rev-vdW-DF2's formation energies haven't been checked against measurements. HSE06's value rests on elemental Pt, and a hybrid is poorly suited to a metal with partly filled d bands.", "r²SCAN": {"program": "VASP, shifted towards our DFT code", "charge": 0, "energy_eV": 2.01}, "HSE06": {"program": "our DFT code", "charge": 0, "energy_eV": 1.79, "by_charge_with_fermi_level_at_valence_band_top_eV": {"+2": 1.38, "+1": 1.42, "0": 1.79}}, "rev-vdW-DF2": {"program": "VASP, shifted towards our DFT code", "charge": 0, "energy_eV": 2.11}, "agreement": {"on_the_sign": "they agree", "spread_eV": 0.32, "spread_as_percent_of_the_mean_size": 16}}, "explaining_quantities": {"about": "These are for the first supercell, and the charges that came out stable, except those whose energy is only an estimate. Each functional relaxes from the last one's structure, and stops once it's predicted to gain under 8 meV more (16 in r²SCAN, after its first step), so distances may be a few hundredths of an Å off its own minimum, or still the last one's. One k-point can split bonds that should be equal, by as much as 6% for a soft centre in a narrow gap, and so a splitting of that size doesn't show a real distortion. A guest's move off its site may be false too. Orbitals are Kohn–Sham ones at the supercell's one k-point, which misses the band edges, and count from that functional's own valence-band top with no correction for the cell's charge, so they aren't transition levels. The nearest atoms needn't all be bonded.", "host_band_edges_on_r²SCAN's_structure_with_the_mean_potentials_aligned": {"r²SCAN": {"valence_band_top_eV": 0.0, "conduction_band_bottom_eV": 1.85}, "HSE06": {"valence_band_top_eV": -0.25, "conduction_band_bottom_eV": 2.01}}, "host_static_permittivity_in_r²SCAN_principal_values": [11.4, 11.4, 11.4], "r²SCAN": {"moments_and_shares": "within VASP's atomic spheres", "by_charge": {"+2": {"nearest_atoms_Å": {"P": [2.33, 2.35, 2.37], "Ga": [2.44, 2.57, 2.59]}, "largest_move_of_a_host_atom_Å": 0.25, "the_cell's_moment_μB": 0, "highest_filled_orbital": {"eV": -0.27, "percent_on_the_guest": 20}, "lowest_empty_orbital": {"eV": 0.42, "percent_on_the_guest": 23}}, "+1": {"nearest_atoms_Å": {"P": [2.32, 2.38, 2.39], "Ga": [2.47, 2.51, 2.53]}, "largest_move_of_a_host_atom_Å": 0.24, "the_cell's_moment_μB": 1, "moment_on_the_guest_μB": 0.18, "highest_filled_orbital": {"eV": 0.09, "percent_on_the_guest": 18}, "lowest_empty_orbital": {"eV": 0.48, "percent_on_the_guest": 29}}, "0": {"nearest_atoms_Å": {"P": [2.35, 2.36, 2.43], "Ga": [2.4, 2.5, 2.54]}, "largest_move_of_a_host_atom_Å": 0.2, "the_cell's_moment_μB": 0, "highest_filled_orbital": {"eV": 0.17, "percent_on_the_guest": 23}, "lowest_empty_orbital": {"eV": 2.17, "percent_on_the_guest": 9}}}}, "HSE06": {"moments_and_shares": "Hirshfeld's and Voronoi's, in our DFT code", "by_charge": {"+2": {"nearest_atoms_Å": {"P": [2.32, 2.35, 2.36], "Ga": [2.45, 2.59, 2.61]}, "largest_move_of_a_host_atom_Å": 0.26, "the_cell's_moment_μB": 0, "highest_filled_orbital": {"eV": -0.33, "percent_on_the_guest": 11}, "lowest_empty_orbital": {"eV": 0.76, "percent_on_the_guest": 15}}, "+1": {"nearest_atoms_Å": {"P": [2.3, 2.38, 2.39], "Ga": [2.48, 2.52, 2.54]}, "largest_move_of_a_host_atom_Å": 0.25, "the_cell's_moment_μB": 1, "moment_on_the_guest_μB": 0.21, "highest_filled_orbital": {"eV": 0.05, "percent_on_the_guest": 11}, "lowest_empty_orbital": {"eV": 0.88, "percent_on_the_guest": 18}}, "0": {"nearest_atoms_Å": {"P": [2.34, 2.36, 2.43], "Ga": [2.4, 2.51, 2.54]}, "largest_move_of_a_host_atom_Å": 0.19, "the_cell's_moment_μB": 0, "highest_filled_orbital": {"eV": 0.14, "percent_on_the_guest": 13}, "lowest_empty_orbital": {"eV": 2.61, "percent_on_the_guest": 4}}}}, "DD-RSH-CAM": {"moments_and_shares": "Hirshfeld's and Voronoi's, in our DFT code", "by_charge": {"+2": {"nearest_atoms_Å": {"P": [2.32, 2.34, 2.36], "Ga": [2.45, 2.58, 2.6]}, "largest_move_of_a_host_atom_Å": 0.25, "the_cell's_moment_μB": 0, "highest_filled_orbital": {"eV": -0.32, "percent_on_the_guest": 10}, "lowest_empty_orbital": {"eV": 0.88, "percent_on_the_guest": 14}}, "+1": {"nearest_atoms_Å": {"P": [2.3, 2.38, 2.39], "Ga": [2.48, 2.52, 2.54]}, "largest_move_of_a_host_atom_Å": 0.25, "the_cell's_moment_μB": 1, "moment_on_the_guest_μB": 0.21, "highest_filled_orbital": {"eV": 0.03, "percent_on_the_guest": 9}, "lowest_empty_orbital": {"eV": 0.99, "percent_on_the_guest": 17}}, "0": {"nearest_atoms_Å": {"P": [2.34, 2.35, 2.43], "Ga": [2.4, 2.51, 2.54]}, "largest_move_of_a_host_atom_Å": 0.19, "the_cell's_moment_μB": 0, "highest_filled_orbital": {"eV": 0.13, "percent_on_the_guest": 12}, "lowest_empty_orbital": {"eV": 2.69, "percent_on_the_guest": 4}}}}}, "structure": {"host": {"relaxed_in": "r²SCAN", "relaxed_by": "our DFT code", "cell": {"a": 5.452}, "sites": [["Ga", "4a", 0, 0, 0], ["P", "4c", 0.25, 0.25, 0.25]], "starting_structure": "a measured one from the Crystallography Open Database"}, "defect_in_r²SCAN": {"supercell_vectors_Å": [[-8.178, 0.0, 8.178], [0.0, 8.178, 8.178], [-8.178, 8.178, 0.0]], "the_16_nearest_atoms_from_the_guest_by_charge_Å": {"+2": [["P", -1.0, 0.63, 2.0], ["P", 2.02, 0.66, -1.01], ["P", -0.85, -2.04, -0.87], ["Ga", 0.52, 2.35, 0.4], ["Ga", -2.44, -0.61, 0.53], ["Ga", 0.57, -0.58, -2.46], ["P", 1.85, -1.98, 1.82], ["Ga", 0.5, -0.66, 3.26], ["Ga", 3.28, -0.65, 0.47], ["Ga", 0.52, -3.39, 0.49], ["P", -0.91, 3.52, -0.94], ["Ga", -2.23, 2.07, -2.25], ["P", -3.65, 0.75, -0.91], ["P", -0.88, 0.76, -3.67], ["P", 1.88, 3.45, 1.85], ["Ga", -2.27, 2.24, 3.2]], "+1": [["P", 0.75, -0.91, 1.99], ["P", -2.04, -0.87, -0.87], ["P", 0.82, 2.04, -0.94], ["Ga", 2.35, 0.66, 0.4], ["Ga", -0.62, -2.38, 0.49], ["Ga", -0.53, 0.61, -2.4], ["P", -1.91, 1.89, 1.82], ["Ga", -0.58, 0.55, 3.26], ["Ga", -0.57, 3.31, 0.47], ["Ga", -3.34, 0.55, 0.49], ["Ga", 2.12, -2.16, -2.21], ["P", 3.57, -0.83, -0.9], ["P", 0.79, -3.6, -0.89], ["P", 0.8, -0.83, -3.64], ["P", 3.54, 1.94, 1.89], ["Ga", 2.24, -2.23, 3.22]], "0": [["P", 0.98, -0.77, 1.99], ["P", -2.0, -0.75, -1.01], ["Ga", -0.52, -2.29, 0.5], ["P", 0.89, 2.05, -0.95], ["Ga", 2.37, 0.63, 0.5], ["Ga", -0.53, 0.64, -2.4], ["P", -1.82, 1.93, 1.8], ["Ga", -0.46, 0.59, 3.22], ["Ga", -3.25, 0.6, 0.43], ["Ga", -0.48, 3.35, 0.44], ["P", 0.87, -3.53, -0.9], ["Ga", 2.19, -2.08, -2.22], ["P", 3.63, -0.76, -0.9], ["P", 0.87, -0.76, -3.65], ["P", -1.89, -3.51, 1.86], ["Ga", 2.3, -2.21, 3.21]]}}}, "notes": {"on all the methods": ["Charges from +4 to 0 were calculated, in a supercell of 54 atoms whose images lie 11.6 Å apart. There, at one mean-value k-point, away from Γ, VASP relaxed 100 defect structures with PBEsol, and then, with r²SCAN, the best at each charge that the defect held. A relaxation stops, often at its first step in the second functional, once it is predicted to gain under 4 meV more in the first or 8 meV in the second (16 after its first step), and that gain is counted. One that runs out of steps may have up to 50 meV left. The size correction (after Kumagai and Oba) uses a static permittivity of 11.4. Of the structures in PBEsol, 76 began from random places, at charges of +3, +2, +1 and 0, and seven of these came to no usable end. An earlier best structure at each such charge was also relaxed further in PBEsol, towards a tolerance of 0.2 meV. Where PBEsol left other forms near the best there, the lowest few were relaxed in r²SCAN too. That stage, with its finds carried to nearby charges, lowered the first supercell's own state by 0.12 eV at +2. Since the first supercell's size can decide between close structures, two more of them, at a charge of 0, were relaxed in r²SCAN in a larger one too. No clearly lower state came of that.", "Only its likeliest places and some random ones were calculated, so a lower one may have been missed.", "A guest that takes a host atom's site, and leaves that atom between the others, can count as this defect too, but the search often misses such forms. The values aren't compared with those of the two as separate defects, which may cost less.", "Only the nearest neighbours are listed, so longer bonds may be left out.", "Every value leaves out spin–orbit coupling, which in r²SCAN narrows the host's gap by 0.03 eV (1%). It is strong in the 5d shell of Pt, so any level or spin that involves that shell is less sure.", "The host was relaxed with its symmetry kept. On a coarser k-mesh that both codes took, VASP's gap with the supercell's PAW files differs from our DFT code's in HSE06 by +0.000 eV (+0.0%), and in DD-RSH-CAM by +0.011 eV (+0.5%).", "DD-RSH-CAM's share of exact exchange comes from the electronic permittivity in r²SCAN, and wasn't made self-consistent. Fitted to the screening in the random-phase approximation on r²SCAN's bands, its inverse range is 1.25 Å⁻¹.", "The search can still miss a lower structure. In 91 settled defects of a random sample, twelve further random starting structures at each charge that they held lowered the least energy at some Fermi level by over 0.1 eV in 11, in r²SCAN's first supercell. The median of those falls was 0.4 eV (17% of the gap), and the largest 1.9 eV. Counting unstable charges too, 27 of 424 states fell by over 0.1 eV. This record's search had one more round than was tested there, and how often that still misses a structure wasn't measured.", "At a charge of +2, the search's last stage replaced its earlier state, for a gain of under 0.5 eV. That earlier state could still be the lower in a larger supercell or a hybrid.", "To scale any error here, 0.1 eV is 4.4% of this crystal's gap in HSE06. The tests and other runs of ours that the methods' notes cite mostly used earlier builds of the programs."], "on r²SCAN": ["Aligned by the mean electrostatic potential, HSE06's valence-band top lies 0.25 eV below r²SCAN's, and its conduction-band bottom 0.16 eV above r²SCAN's, whose gap is 1.85 eV with the supercell's settings. Unless it is said below, a deep level stays put while those edges move, so its depth changes by that edge's shift.", "With r²SCAN, VASP also relaxed the states that are stable or nearly so in a larger supercell, of 128 atoms whose images lie 15.4 Å apart, and corrected them likewise. That changed their energies by +0.11 eV at +2, +0.07 eV at +1 and +0.05 eV at 0. The results include those changes, while the structures and the relaxation that follows a capture are the first cell's. Any other charge takes the change of the nearest one that was repeated. Counting from the valence-band top, the first cell alone gave (+2/+1) at 0.18 eV; (+1/0) at 0.46 eV.", "At a charge of +2, it has 3 P at 2.33 to 2.37 Å and 3 Ga at 2.44 to 2.59 Å. At a charge of +1, with one unpaired electron and 61% of the atoms' spin on one Pt and two P, it has 3 P at 2.32 to 2.39 Å and 3 Ga at 2.47 to 2.53 Å. At a charge of 0, it has 3 P at 2.35 to 2.43 Å and 3 Ga at 2.40 to 2.54 Å.", "From its element at 0 K, whatever else that would form, it costs 1.09 eV less.", "Of that relaxation, 0.03 eV is the correction for the cell's size, mostly for the ions' polarisation beyond it. The motion and its forces are only those within the cell. By the forces that set off that motion, the phonons' mean energy is 25 meV, and so the Huang–Rhys factor is 9.0. That makes the band 0.17 eV wide at half its height in the cold, and 0.26 eV at 300 K. The two states' parabolas cross 2.8 eV up, which is the classical barrier to capture without light. Any error in HSE06's gap passes into these energies. Stiff modes rule the phonons' mean energy, so the Huang–Rhys factor is a lower bound. This isn't the light of a transition within Pt's own d or f shells, which wasn't calculated. In our tests of an earlier version of this method in GaN, emission peaks were 0.15 to 0.9 eV too low, or 4 to 26% of its gap.", "Where Pt has a partly filled d or f shell, its levels are less sure, since r²SCAN misplaces such a shell. No run was made at a negative charge, since the search stops where PBEsol shows no level of the defect's own for more electrons, so such a state isn't ruled out. That near the valence-band top, and at so high a charge, (+2/+1) may not lie in the gap at all, given the error of the correction for the cell's size.", "These numbers aren't settled, and are only for information. With the Fermi level at the valence-band top, the formation energy came out at 3.53 eV at a charge of +3.", "With the Fermi level at the valence-band top, the formation energy is 4.39 eV at a charge of +4. By these runs that charge is never stable, and in a larger cell the defect may not keep it.", "The level (+2/+1) lies inside r²SCAN's own valence band, and would leave the gap if it moved with that edge to HSE06's.", "The chemical potentials rest on energies at 0 K in r²SCAN, by our DFT code, of the elements, the host and any competing phases, each relaxed within its symmetry and searched for lower magnetic states in small cells. Those phases were picked from lists of known and predicted crystals by earlier calculations and learned potentials' estimates, so one may have been missed. Unmeasured cells that seem to be only the host with a little of the guest weren't counted."], "on HSE06": ["Our DFT code then relaxed the perfect cell and six of the defect's structures in HSE06, on the same lattice. The perfect cell's atoms hardly moved. The valence-band top is the perfect cell's highest level, moved by HSE06's step from its k-point to the true top, and the gap of 2.3 eV is HSE06's by our DFT code.", "At each structure's end our DFT code searched for a lower electronic state, with the net spin free. The atoms were held in that search, so it can miss a state that is lower only once they have moved. For the states that count it found none more than 0.03 eV lower.", "With r²SCAN, VASP also relaxed the states that are stable or nearly so in a larger supercell, of 128 atoms whose images lie 15.4 Å apart, and corrected them likewise. That changed their energies by +0.11 eV at +2, +0.07 eV at +1 and +0.05 eV at 0. HSE06 wasn't run in that cell, and its energies at those charges are given the same changes. Any other charge takes the change of the nearest one that was repeated.", "As the Fermi level rises through the gap, the defect's charge goes from +2 to +1, then 0. (+2/+1) lies 0.04 eV above the valence-band top and 2.22 eV below the conduction-band bottom. (+1/0) lies 0.38 eV above the valence-band top and 1.88 eV below the conduction-band bottom. No negative state was found to be stable in the gap.", "Counting from the valence-band top, the study from r²SCAN's energies, in the same gap, has (+2/+1) at 0.14 eV; (+1/0) at 0.45 eV.", "At a charge of +2, it has 3 P at 2.32 to 2.36 Å and 3 Ga at 2.45 to 2.61 Å. At a charge of +1, with one unpaired electron and 58% of the atoms' spin on two P and one Pt, it has 3 P at 2.30 to 2.39 Å and 3 Ga at 2.48 to 2.54 Å. At a charge of 0, it has 3 P at 2.34 to 2.43 Å and 3 Ga at 2.40 to 2.54 Å.", "The defect's own relaxation in HSE06 gained 0.03 eV at +4, 0.02 eV at +3, 0.01 eV at +2, 0.01 eV at +1 and 0.00 eV at 0.", "At a charge of +1 the defect can capture an electron from the conduction-band bottom, which frees 1.88 eV. The atoms then move, by 2.4 amu^½ Å in mass-weighted distance, and give 0.26 eV to phonons, so the emission peaks at 1.63 eV. Of that relaxation, 0.03 eV is the correction for the cell's size, mostly for the ions' polarisation beyond it. The motion and its forces are only those within the cell. By the forces that set off that motion, the phonons' mean energy is 26 meV, and so the Huang–Rhys factor is 9.9. That makes the band 0.19 eV wide at half its height in the cold, and 0.28 eV at 300 K. The two states' parabolas cross 2.6 eV up, which is the classical barrier to capture without light. Any error in HSE06's gap passes into these energies. Stiff modes rule the phonons' mean energy, so the Huang–Rhys factor is a lower bound. This isn't the light of a transition within Pt's own d or f shells, which wasn't calculated. This hybrid's light, as it's calculated here, wasn't checked against measurement.", "Where Pt has a partly filled d or f shell, its levels are less sure, since its starting structures and spins come from semilocal functionals, and a hybrid too can misplace such a shell. No run was made at a negative charge, since the search stops where PBEsol shows no level of the defect's own for more electrons, so such a state isn't ruled out. That near the valence-band top, and at so high a charge, (+2/+1) may not lie in the gap at all, given the error of the correction for the cell's size."], "on DD-RSH-CAM": ["Our DFT code then relaxed the perfect cell and six of the defect's structures in DD-RSH-CAM, on the same lattice. The perfect cell's atoms hardly moved. The valence-band top is the perfect cell's highest level, moved by DD-RSH-CAM's step from its k-point to the true top, and the gap of 2.3 eV is DD-RSH-CAM's by our DFT code. DD-RSH-CAM's share of exact exchange falls from 100% at short range to 11% at long range, which is the inverse of the crystal's electronic permittivity, and is half way between at 0.4 Å.", "At each structure's end our DFT code searched for a lower electronic state, with the net spin free. The atoms were held in that search, so it can miss a state that is lower only once they have moved. For the states that count it found none more than 0.03 eV lower.", "With r²SCAN, VASP also relaxed the states that are stable or nearly so in a larger supercell, of 128 atoms whose images lie 15.4 Å apart, and corrected them likewise. That changed their energies by +0.11 eV at +2, +0.07 eV at +1 and +0.05 eV at 0. DD-RSH-CAM wasn't run in that cell, and its energies at those charges are given the same changes. Any other charge takes the change of the nearest one that was repeated.", "As the Fermi level rises through the gap, the defect's charge goes from +2 to +1, then 0. (+2/+1) lies 0.09 eV above the valence-band top and 2.23 eV below the conduction-band bottom. (+1/0) lies 0.41 eV above the valence-band top and 1.90 eV below the conduction-band bottom. No negative state was found to be stable in the gap.", "Counting from the valence-band top, the study from r²SCAN's energies, in HSE06's gap of 2.3 eV, has (+2/+1) at 0.14 eV; (+1/0) at 0.45 eV.", "At a charge of +2, it has 3 P at 2.32 to 2.36 Å and 3 Ga at 2.45 to 2.60 Å. At a charge of +1, with one unpaired electron and 57% of the atoms' spin on two P and one Pt, it has 3 P at 2.30 to 2.39 Å and 3 Ga at 2.48 to 2.54 Å. At a charge of 0, it has 3 P at 2.34 to 2.43 Å and 3 Ga at 2.40 to 2.54 Å.", "The defect's own relaxation in DD-RSH-CAM gained 0.02 eV at +4, 0.02 eV at +3, 0.01 eV at +2, 0.01 eV at +1 and 0.01 eV at 0.", "At a charge of +1 the defect can capture an electron from the conduction-band bottom, which frees 1.90 eV. The atoms then move, by 2.5 amu^½ Å in mass-weighted distance, and give 0.25 eV to phonons, so the emission peaks at 1.65 eV. Of that relaxation, 0.03 eV is the correction for the cell's size, mostly for the ions' polarisation beyond it. The motion and its forces are only those within the cell. By the forces that set off that motion, the phonons' mean energy is 26 meV, and so the Huang–Rhys factor is 9.6. That makes the band 0.19 eV wide at half its height in the cold, and 0.28 eV at 300 K. The two states' parabolas cross 2.7 eV up, which is the classical barrier to capture without light. Any error in DD-RSH-CAM's gap passes into these energies. Stiff modes rule the phonons' mean energy, so the Huang–Rhys factor is a lower bound. This isn't the light of a transition within Pt's own d or f shells, which wasn't calculated. This hybrid's light, as it's calculated here, wasn't checked against measurement.", "Where Pt has a partly filled d or f shell, its levels are less sure, since its starting structures and spins come from semilocal functionals, and a hybrid too can misplace such a shell. No run was made at a negative charge, since the search stops where PBEsol shows no level of the defect's own for more electrons, so such a state isn't ruled out. That near the valence-band top, and at so high a charge, (+2/+1) may not lie in the gap at all, given the error of the correction for the cell's size."]}, "run_times": ["HSE06 single point, with a search for lower states, in our DFT code (54 atoms): 12 s on one H200.", "HSE06 relaxation, with a search for lower states, in our DFT code (54 atoms): 12 s on one H200.", "HSE06 band edges of the host in our DFT code (2 atoms): 6 s on 16 vCPUs (AMD EPYC).", "HSE06 relaxation, with a search for lower states, in our DFT code, 7 runs (55 atoms): 182 to 1,109 s each on 8 vCPUs (Intel Xeon).", "DD-RSH-CAM single point, with a search for lower states, in our DFT code (54 atoms): 23 s on one H200.", "DD-RSH-CAM relaxation, with a search for lower states, in our DFT code (54 atoms): 14 s on one H100.", "DD-RSH-CAM band edges of the host in our DFT code (2 atoms): 7 s on 16 vCPUs (AMD EPYC).", "DD-RSH-CAM relaxation, with a search for lower states, in our DFT code, 7 runs (55 atoms): 285 to 1,897 s each on 8 vCPUs (AMD EPYC, Intel Xeon).", "HSE06 single point, with a search for lower states, in our DFT code (55 atoms): 70 s on 8 vCPUs (AMD EPYC).", "DD-RSH-CAM single point, with a search for lower states, in our DFT code (55 atoms): 117 s on 8 vCPUs (Intel Xeon).", "HSE06 single point of a reference in our DFT code (1 atoms): 9 s on 8 vCPUs (AMD EPYC).", "r²SCAN single point, with a search for lower states, in our DFT code, 4 runs (54 to 55 atoms): 79 to 164 s each on 8 vCPUs (AMD EPYC, Intel Xeon).", "r²SCAN single point of a reference in our DFT code (1 atoms): 3 s on 8 vCPUs (AMD EPYC).", "G₀W₀ of the host in our DFT code (2 atoms): 8 s on 16 vCPUs (AMD EPYC).", "G₀W₀ of a doped supercell in our DFT code, 2 runs (55 atoms): 90 to 101 s each on 16 vCPUs (AMD EPYC)."]}